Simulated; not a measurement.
{"formula": "TaNb14Sb", "space_group": "P4/mmm", "property": "Mössbauer parameters", "of": {"nucleus": "121Sb"}, "method": {"name": "r²SCAN", "program": "dft", "known_error": "In our tests its isomer shifts missed 16 measured ones by 0.5 mm/s on average, and its quadrupole couplings missed 83 measured ones of various elements, three of them Sb's, by 10% in the median."}, "notes": ["The parameters are for atoms at rest. Velocities are for the γ ray of 37.13 keV. The coupling is eQVzz, for the ground level's tabulated quadrupole moment Q of −543 mb (Stone, IAEA, INDC(NDS)-0833, 2021).", "The isomer shift is against InSb, from the density at the nucleus by a straight line that is fitted to the measured shifts of 16 sites. In our tests that line put InSb itself at +0.47 mm/s, and not at zero. How well it ranks similar crystals hasn't been tested.", "Spin–orbit coupling is left out, which can move the gradients at and beside Ta and Sb. In our tests it moved some heavy elements' by next to nothing, and Bi's in Bi₂Se₃ by over half."], "values": {"sites": {"Sb": {"isomer_shift_mm_per_s": 2.74, "quadrupole_coupling_mm_per_s": 0.21, "Vzz_1e21_V_per_m2": -0.49, "asymmetry": 0, "Vzz_axis": "along c"}}}, "structure": {"cell": {"a": 6.634, "c": 6.641}, "sites": [["Ta", "1a", 0, 0, 0], ["Nb", "1b", 0, 0, 0.5], ["Nb", "1d", 0.5, 0.5, 0.5], ["Nb", "2e", 0, 0.5, 0.5], ["Nb", "2f", 0, 0.5, 0], ["Nb", "8r", 0.2456, 0.2456, 0.2552], ["Sb", "1c", 0.5, 0.5, 0]], "relaxed_in": "r²SCAN", "starting_structure": "a calculated one from the Alexandria database"}, "ground_state": {"method": "r²SCAN", "program": "dft", "energy_above_hull_meV_per_atom": 48, "magnetic_order": "none"}, "notes_on_the_results": {"notes": ["By Löwdin's projections, Sb's valence shell holds 1.39 s and 3.50 p electrons, of which the p orbital along the axis of Vzz holds 1.17 electrons, and the two across it 1.16 each on average. These counts move charge from anions to cations, so they compare only between sites with like neighbours, and to about 0.03 electron. In our tests an imbalance of under 0.2 electron followed the gradient poorly. In a few test crystals an s electron was worth about −19 mm/s of shift, and a p electron +1."]}, "run_times": {"this_property": ["r²SCAN single point with electric field gradients (16 atoms, 640 k-points): 9 s on 16 vCPUs (AMD EPYC).", "r²SCAN single point with electric field gradients (16 atoms, 320 k-points): 43 s on 4 vCPUs (Intel Xeon).", "r²SCAN single point (16 atoms, 686 k-points): 45 s on 16 vCPUs (Intel Xeon).", "Together these used 17 vCPU-minutes."]}}